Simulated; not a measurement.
{"formula": "KCrV2O7", "space_group": "P2/c", "property": "surface energy and band edges", "of": {"face": "(1 1 -2)", "termination": "half a plane of O, with half a plane of O at 0.33 Å and O at 0.78 Å beneath it as cut"}, "method": {"name": "r²SCAN+U (U = 1 eV on Cr and 1 eV on V) on a slab, with HSE06 for the band edges that are marked so", "program": "dft", "known_error": "Magnets with a gap are untested, and on ten faces of other crystals ionisation energies were on average 0.8 eV too low in r²SCAN and 0.4 eV off in HSE06, and up to 1.7 and 1.1 too low. No slab in those tests had a U."}, "notes": ["The slab was started in the crystal's magnetic order, and no other was tried at the face.", "The band edges are the crystal's own, and leave out the face's states in the gap.", "The moments are sizes, for each element's outermost atoms, however deep those lie. Each is within a sphere whose radius is about 0.4 of its atom's shortest bond, so a change in that bond at the face changes the value by that alone.", "The cut isn't flat, but goes round some atoms.", "With a U, the d or f electrons at a face may have several states, and no other was sought.", "The slab is bare and stoichiometric. A learned potential (PET-OMat) chose its cut and starting positions, from which r²SCAN+U relaxed it, with its middle held. A reconstruction may have been missed.", "The remaining notes are on the crystal's structure and ground state.", "In our tests on oxides, the gap in r²SCAN with a U missed measured ones by 0.5 eV on average, and was about as often too wide as too narrow.", "r²SCAN+U can choose the wrong magnetic order, or give one to a crystal that really has none."], "caution": "The crystal's structure or ground state is in some doubt; see the notes after the results.", "values": {"surface_energy_J_per_m2": 0.85, "ionisation_energy_eV": 6.82, "electron_affinity_eV": 4.96, "ionisation_energy_hse06_eV": 7.74, "electron_affinity_hse06_eV": 4.64, "gap_at_face_eV": 1.49, "filled_surface_states_above_valence_top_eV": 0.37, "tensile_surface_stress_averaged_over_directions_N_per_m": 0.6, "outer_atoms_move_out_from_slab_middle_A": {"O": -0.02}, "moment_within_spheres_of_topmost_atoms_μB": {"Cr": 2.3}, "their_moment_within_spheres_in_the_crystal_μB": {"Cr": 2.38}}, "structure": {"cell": {"a": 8.107, "b": 4.846, "c": 6.859, "beta": 101.44}, "sites": [["K", "2e", 0, 0.3966, 0.25], ["Cr", "2b", 0.5, 0.5, 0], ["V", "4g", 0.3237, 0.0023, 0.1225], ["O", "2f", 0.5, 0.7138, 0.25], ["O", "4g", 0.1424, 0.1302, 0.6195], ["O", "4g", 0.2875, 0.3223, 0.0193], ["O", "4g", 0.3842, 0.1594, 0.3869]], "relaxed_in": "r²SCAN+U (U = 1 eV on Cr and 1 eV on V)", "starting_structure": "a calculated one from the Materials Project", "slab": {"atoms": 132, "thickness_A": 16.5, "surface_cell": {"a": 9.44, "b": 10.69, "gamma": 108.0}}}, "ground_state": {"method": "r²SCAN+U", "program": "dft", "energy_above_hull_meV_per_atom": 2, "magnetic_order": "ferromagnetic", "kind_of_order_is_decided_in_this_method": false}, "notes_on_the_results": {"notes": ["The cut breaks 10.4 K–O (2.79 to 3.09 Å), 6.3 V–O (1.94 to 2.50 Å) and 4.2 Cr–O (1.95 to 2.00 Å) bonds per nm², for the two new faces together.", "The remaining notes are on the crystal's structure and ground state.", "The magnetic order is undecided, since the lowest states are too close to rank with confidence."]}, "run_times": {"this_property": ["The learned potential PET-OMat, first guess at the structure, which DFT may not use (22 atoms): 13 s on 4 vCPUs (Intel Xeon).", "The learned potential PET-OMat, screening and relaxations of candidate slabs, 4 runs: from 2.3 min (at most 96 atoms, 1 face) to 7.5 min (at most 96 atoms, 15 faces) on 16 vCPUs, summing to 19 min.", "r²SCAN+U relaxation in a fixed cell (44 atoms, 12 k-points, spin-polarised, cell with vacuum, 6 steps): 5 s on one H100 GPU.", "r²SCAN+U relaxation in a fixed cell, 5 runs (spin-polarised, cell with vacuum): from 90 s (132 atoms, 4 k-points, 6 steps) to 3.9 min (132 atoms, 6 k-points, 5 steps) on 16 vCPUs, summing to 12 min.", "r²SCAN+U single point, 2 runs (spin-polarised): 35 s (22 atoms, 60 k-points) and 3.0 min (44 atoms, 15 k-points, cell with vacuum) on 4 vCPUs (Intel Xeon Platinum 8488C).", "r²SCAN+U single point, 10 runs (spin-polarised): from 7 s (22 atoms, 54 k-points) to 3.4 min (132 atoms, 6 k-points, cell with vacuum) on 16 vCPUs, summing to 14 min.", "r²SCAN+U single point with band energies, 4 runs (spin-polarised): from 10 s (22 atoms, 45 k-points, bands at 1 k-point) to 9.1 min (132 atoms, 6 k-points, bands at 14 k-points, cell with vacuum) on 16 vCPUs, summing to 16 min.", "HSE06 single point with band energies (22 atoms, 45 k-points, bands at 9 k-points, spin-polarised): 89 s on 16 vCPUs (Intel Xeon).", "HSE06 single point, 3 runs (spin-polarised, cell with vacuum): from 69 s (44 atoms, 6 k-points) to 3.5 min (88 atoms, 4 k-points) on 16 vCPUs (AMD EPYC), summing to 6.5 min.", "Together these used 18 vCPU-hours and 5 s of an H100.", "These runs were for 3 cuts of its faces together."]}}